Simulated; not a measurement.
{"formula": "CrTi(PO4)3", "space_group": "P1", "property": "band gap", "method": {"name": "HSE06, without phonons or spin–orbit coupling", "program": "dft", "known_error": "In our tests on 44 magnetic insulators of 3d metals, HSE06 missed the measured gap, mostly an edge of absorption, by 0.7 eV on average, and was usually too wide."}, "notes": ["HSE06 can hold up moments and open a false gap in a compound that is really a metal, as many with one d electron or a mixed valence are.", "Coordinates of k are in the reciprocal axes of the conventional cell.", "The remaining notes are on the crystal's structure and ground state.", "r²SCAN+U can choose the wrong magnetic order, or give one to a crystal that really has none.", "With a U, an order of the d orbitals can distort a crystal far more than it really does."], "values": {"band_gap_eV": 1.04, "gap_type": "direct", "valence_top_at": "Γ", "conduction_bottom_at": "Γ", "least_direct_gap_eV": 1.04, "sizes_of_the_largest_moments_within_atomic_spheres_μB": {"Cr": 1.1, "O": 0.12}}, "structure": {"cell": {"a": 8.417, "b": 8.418, "c": 8.579, "alpha": 60.66, "beta": 60.69, "gamma": 60.5}, "sites": [["Cr", "1a", 0, 0, 0], ["Cr", "1a", 0.4991, 0.5005, 0.5005], ["Ti", "1a", 0.2335, 0.2285, 0.3355], ["Ti", "1a", 0.7288, 0.7326, 0.8362], ["P", "1a", 0.1283, 0.8201, 0.6783], ["P", "1a", 0.3201, 0.6281, 0.1781], ["P", "1a", 0.3978, 0.1219, 0.6641], ["P", "1a", 0.6218, 0.898, 0.1644], ["P", "1a", 0.8345, 0.3846, 0.6714], ["P", "1a", 0.8854, 0.3344, 0.1713], ["O", "1a", 0.0137, 0.3742, 0.5], ["O", "1a", 0.0618, 0.2769, 0.2185], ["O", "1a", 0.0775, 0.8379, 0.8714], ["O", "1a", 0.139, 0.807, 0.1647], ["O", "1a", 0.1708, 0.9974, 0.5197], ["O", "1a", 0.2181, 0.0819, 0.8265], ["O", "1a", 0.2933, 0.4644, 0.1736], ["O", "1a", 0.3045, 0.6364, 0.6666], ["O", "1a", 0.338, 0.5761, 0.3717], ["O", "1a", 0.3884, 0.1754, 0.4716], ["O", "1a", 0.4119, 0.2944, 0.6717], ["O", "1a", 0.4501, 0.082, 0.1824], ["O", "1a", 0.4998, 0.6662, 0.0206], ["O", "1a", 0.5783, 0.7205, 0.3283], ["O", "1a", 0.5797, 0.9476, 0.684], ["O", "1a", 0.6638, 0.4216, 0.617], ["O", "1a", 0.6737, 0.8878, 0.9727], ["O", "1a", 0.6994, 0.3468, 0.3392], ["O", "1a", 0.7813, 0.5592, 0.7192], ["O", "1a", 0.7963, 0.9089, 0.1717], ["O", "1a", 0.8457, 0.1978, 0.839], ["O", "1a", 0.8763, 0.5143, 0.0002], ["O", "1a", 0.9189, 0.1655, 0.1161], ["O", "1a", 0.9626, 0.7968, 0.6734]], "relaxed_in": "r²SCAN+U (U = 1 eV on Cr and 1.4 eV on Ti)", "starting_structure": "a calculated one from the Materials Project"}, "ground_state": {"method": "r²SCAN+U", "program": "dft", "energy_above_hull_meV_per_atom": 78, "band_gap_eV": 0.24, "magnetic_order": "ferromagnetic"}, "notes_on_the_results": {"notes": ["Both edges belong to the majority spin.", "The conduction bands are as low at the zone-boundary point k = (0.5, 0.5, 0), to within 0.01 eV.", "The remaining notes are on the crystal's structure and ground state.", "The crystal's structure is within 0.1 Å of space group Cc.", "The crystal's relaxation began in space group R3c with 34 atoms in the primitive cell, and didn't keep that symmetry."]}, "run_times": {"this_property": ["HSE06 single point with band energies, 2 runs (34 atoms, 3×3×3 k-mesh, spin-polarised): 2.0 min (bands at 9 k-points) and 2.4 min (bands at 7 k-points) on 32 vCPUs (AMD EPYC)."]}}